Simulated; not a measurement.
{"formula": "Ni3(AsO4)2", "space_group": "P-1", "property": "phonon spectrum", "method": {"name": "harmonic phonons by finite displacements in r²SCAN+U", "program": "The DFT code for the forces and phonopy 4.13 for the interpolation, with our own scripts for the force constants and sums", "known_error": "In our tests of r²SCAN on magnetic insulators, mostly with a U, the highest optical frequency at Γ, without any longitudinal shift, was typically 1% from the measured one and at worst 35% (17 crystals), and the entropy, which lacks the spins' part, up to 22% too low (4)."}, "notes": ["The force constants are from frozen waves at 8 distinct wavevectors, on a superlattice that is at least 10 Å across.", "The LO–TO splitting is from Born charges and ε∞ found by perturbation theory with PBEsol+U, on the crystal as relaxed in PBEsol+U, with a U of 6.2 eV on Ni, so the longitudinal modes and the highest frequency are less sure than the rest.", "The optical frequencies at Γ are without the shift of the longitudinal modes.", "The sums over the modes are given whether or not the crystal survives to each temperature, and leave out anharmonicity, thermal expansion and the spins' part.", "An instability between the calculated wavevectors could be missed, as could a weak one to a uniform strain.", "The Debye temperature is that of a Debye spectrum with the same mean frequency, and can lie far from the usual one, which rests on the sound waves.", "The dispersion's lines are in the reciprocal axes of the conventional cell, and run from Γ up to the wave that doubles the primitive cell. A point with * is interpolated, which is least sure for the lowest branches, and can make a real mode imaginary. At ζ = 0 the longitudinal modes have their shift for that direction.", "Wavevectors q are in the reciprocal axes of the conventional cell.", "The remaining notes are on the crystal's structure and ground state.", "In our tests on oxides of divalent Mn or Ni, the gap in r²SCAN with a U was mostly too narrow, by up to 1.8 eV.", "r²SCAN+U can choose the wrong magnetic order, or give one to a crystal that really has none."], "structure": {"cell": {"a": 5.037, "b": 5.186, "c": 6.509, "alpha": 60.9, "beta": 78.53, "gamma": 70.4}, "sites": [["Ni", "1a", 0, 0, 0], ["Ni", "2i", 0.2532, 0.1656, 0.3653], ["As", "2i", 0.3664, 0.375, 0.7745], ["O", "2i", 0.1731, 0.7247, 0.5902], ["O", "2i", 0.2011, 0.2281, 0.0426], ["O", "2i", 0.3185, 0.5993, 0.196], ["O", "2i", 0.3403, 0.1168, 0.6861]], "relaxed_in": "r²SCAN+U (U = 2.4 eV on Ni)", "starting_structure": "a calculated one from the Open Quantum Materials Database"}, "values": {"has_imaginary_modes": false, "highest_frequency_cm-1": 887, "optical_frequencies_at_gamma_cm-1": [102, 151, 154, 171, 177, 192, 195, 222, 223, 236, 237, 260, 263, 288, 290, 301, 309, 315, 357, 380, 407, 421, 431, 471, 485, 504, 579, 603, 683, 697, 787, 791, 798, 812, 832, 841], "highest_longitudinal_frequency_at_gamma_cm-1": 881, "frequencies_at_zone_boundary_cm-1": {"q = (0, 1/2, 0)": [72, 103, 105, 120, 146, 152, 158, 175, 193, 195, 214, 226, 227, 234, 235, 250, 267, 284, 314, 339, 350, 371, 378, 399, 422, 450, 467, 500, 510, 577, 616, 695, 708, 786, 792, 798, 820, 829, 887], "q = (0, 0, 1/2)": [81, 96, 96, 104, 117, 152, 162, 189, 195, 198, 209, 210, 219, 246, 253, 266, 280, 293, 294, 334, 336, 356, 385, 422, 427, 449, 466, 500, 507, 582, 605, 694, 706, 788, 790, 813, 827, 829, 884], "q = (0, 1/2, 1/2)": [85, 103, 117, 133, 140, 164, 165, 174, 198, 210, 211, 216, 224, 226, 227, 257, 260, 306, 317, 325, 334, 354, 385, 416, 420, 437, 472, 490, 513, 579, 616, 689, 742, 790, 794, 808, 817, 827, 862], "q = (1/2, 0, 0)": [88, 100, 120, 125, 125, 144, 167, 176, 184, 196, 208, 218, 219, 247, 248, 265, 277, 294, 302, 343, 346, 349, 352, 404, 405, 439, 478, 486, 521, 595, 614, 685, 705, 791, 805, 808, 823, 824, 870], "q = (1/2, 0, 1/2)": [92, 126, 130, 133, 142, 151, 161, 164, 175, 181, 213, 218, 226, 231, 244, 252, 261, 305, 318, 321, 329, 371, 386, 399, 402, 435, 474, 496, 513, 600, 611, 684, 716, 791, 798, 809, 820, 844, 869], "q = (1/2, 1/2, 1/2)": [97, 113, 127, 131, 141, 152, 152, 180, 188, 201, 214, 218, 227, 234, 240, 263, 273, 286, 300, 327, 335, 347, 366, 398, 405, 440, 476, 500, 524, 602, 606, 702, 720, 798, 802, 820, 822, 825, 851], "q = (1/2, 1/2, 0)": [98, 118, 128, 134, 140, 142, 149, 188, 195, 210, 216, 217, 228, 231, 244, 256, 258, 271, 286, 327, 342, 351, 384, 405, 405, 441, 482, 497, 523, 601, 603, 688, 712, 797, 806, 808, 827, 834, 859]}, "dispersion_cm-1": {"(ζ, 0, 0)": {"ζ = 0": [0, 0, 0, 113, 151, 154, 171, 178, 192, 196, 222, 231, 236, 250, 263, 267, 288, 290, 301, 309, 330, 357, 381, 407, 426, 452, 471, 499, 504, 579, 619, 689, 697, 787, 794, 812, 816, 841, 865], "ζ = 1/4*": [49, 67, 107, 112, 141, 146, 164, 175, 183, 203, 213, 225, 238, 246, 253, 268, 277, 293, 299, 328, 338, 354, 370, 403, 420, 437, 478, 491, 516, 587, 617, 687, 701, 789, 800, 809, 820, 834, 868], "ζ = 1/2": [88, 100, 120, 125, 125, 144, 167, 176, 184, 196, 208, 218, 219, 247, 248, 265, 277, 294, 302, 343, 346, 349, 352, 404, 405, 439, 478, 486, 521, 595, 614, 685, 705, 791, 805, 808, 823, 824, 870]}, "(0, ζ, 0)": {"ζ = 0": [0, 0, 0, 102, 151, 154, 171, 178, 192, 197, 222, 236, 237, 241, 263, 270, 288, 297, 305, 309, 318, 357, 384, 407, 429, 442, 471, 504, 513, 579, 611, 694, 697, 787, 791, 812, 828, 841, 867], "ζ = 1/4*": [52, 78, 90, 112, 134, 149, 164, 185, 189, 204, 207, 226, 234, 244, 247, 262, 270, 288, 315, 321, 342, 355, 382, 410, 423, 445, 476, 498, 511, 578, 613, 693, 705, 786, 792, 813, 818, 832, 878], "ζ = 1/2": [72, 103, 105, 120, 146, 152, 158, 175, 193, 195, 214, 226, 227, 234, 235, 250, 267, 284, 314, 339, 350, 371, 378, 399, 422, 450, 467, 500, 510, 577, 616, 695, 708, 786, 792, 798, 820, 829, 887]}, "(0, 0, ζ)": {"ζ = 0": [0, 0, 0, 108, 151, 154, 171, 179, 192, 195, 222, 224, 236, 241, 263, 269, 288, 297, 309, 309, 333, 357, 388, 407, 430, 446, 471, 501, 504, 579, 604, 697, 698, 787, 792, 812, 816, 841, 877], "ζ = 1/4*": [45, 52, 82, 106, 141, 144, 168, 185, 192, 195, 215, 225, 228, 245, 255, 264, 284, 293, 304, 322, 343, 348, 389, 412, 433, 445, 470, 500, 505, 581, 604, 694, 703, 787, 791, 811, 821, 836, 881], "ζ = 1/2": [81, 96, 96, 104, 117, 152, 162, 189, 195, 198, 209, 210, 219, 246, 253, 266, 280, 293, 294, 334, 336, 356, 385, 422, 427, 449, 466, 500, 507, 582, 605, 694, 706, 788, 790, 813, 827, 829, 884]}}, "density_of_states": {"bin_width_cm-1": 50, "percent_of_modes": [0, 4, 9, 11, 13, 9, 7, 5, 7, 5, 3, 2, 3, 3, 3, 4, 8, 3]}, "mean_frequency_cm-1": 394, "mean_frequency_by_element_cm-1": {"Ni": 206, "As": 326, "O": 482}, "debye_temperature_of_the_mean_frequency_K": 756, "widest_gap_cm-1": 53, "branch_groups": [{"branches": 23, "range_cm-1": [0, 390], "kinetic_energy_percent": {"O": 43, "Ni": 37, "As": 19}}, {"branches": 6, "range_cm-1": [398, 524], "kinetic_energy_percent": {"O": 90}}, {"branches": 2, "range_cm-1": [577, 641], "kinetic_energy_percent": {"O": 88}}, {"branches": 2, "range_cm-1": [683, 744], "kinetic_energy_percent": {"O": 87, "As": 13}}, {"branches": 6, "range_cm-1": [785, 887], "kinetic_energy_percent": {"O": 86, "As": 14}}], "zero_point_energy_meV_per_atom": 73.3, "vibrational_free_energy_meV_per_atom": {"50 K": 73, "100 K": 72, "200 K": 64, "298 K": 49, "600 K": -33, "1000 K": -195}, "vibrational_entropy_J_per_K_mol_atoms": {"50 K": 0.9, "100 K": 4.1, "200 K": 11.6, "298 K": 18.1, "600 K": 32.6, "1000 K": 44.6}, "isochoric_heat_capacity_J_per_K_mol_atoms": {"50 K": 2.3, "100 K": 7.4, "200 K": 14.4, "298 K": 18.2, "600 K": 22.7, "1000 K": 24.1}, "isochoric_specific_heat_at_298_K_J_per_g_K": 0.522, "mean_on_site_force_constant_N_per_m": {"Ni": 184, "As": 734, "O": 268}, "rms_displacement_along_one_axis_at_298_K_Å": {"Ni": 0.078, "As": 0.062, "O": 0.08}, "rms_displacement_along_one_axis_at_0_K_Å": {"Ni": 0.042, "As": 0.034, "O": 0.055}, "rms_displacement_by_axis_at_298_K_Å": {"Ni": {"a": 0.072, "b": 0.073, "c": 0.082}, "As": {"a": 0.06, "b": 0.06, "c": 0.065}, "O": {"a": 0.077, "b": 0.077, "c": 0.084}}}, "measured": ["Measured on Ni3(AsO4)2 (phase not stated): heat capacity 265.4 J/(mol K), or 20.42 J/(K·mol of atoms) (298.15 K).", "Measured on Ni3(AsO4)2 (phase not stated): heat capacity 265.4 J/(mol K) (298.15 K)."], "ground_state": {"method": "r²SCAN+U", "program": "dft", "energy_above_hull_meV_per_atom": 59, "magnetic_order": "antiferromagnetic"}, "notes_on_the_results": {"notes": ["The zone's boundary is listed only where a wave doubles the cell. The softest mode there has 79% of its kinetic energy on Ni and 11% on As. Ni moves furthest.", "The forces are those of its calculated antiferromagnetic order at 0 K.", "The remaining notes are on the crystal's structure and ground state.", "The crystal lies 59 meV per atom above another structure of this formula, a measured one (COD 9007685) in space group Cmce."]}, "run_times": {"this_property": ["r²SCAN+U single point, 190 runs (spin-polarised): from 50 s (26 atoms, 72 k-points) to 4.5 min (52 atoms, 36 k-points) on 16 vCPUs, summing to 6.1 h.", "PBEsol+U single point (26 atoms, 32 k-points, spin-polarised): 42 s on 4 vCPUs (Intel Xeon).", "PBEsol+U single point (26 atoms, 160 k-points, spin-polarised): 34 s on 16 vCPUs (Intel Xeon).", "PBEsol+U relaxation (26 atoms, 32 k-points, spin-polarised, 6 steps): 24 s on 16 vCPUs (Intel Xeon).", "PBEsol+U single point with band energies, 2 runs (26 atoms, 160 k-points, spin-polarised): 66 s (bands at 52 k-points) and 77 s (bands at 131 k-points) on 16 vCPUs (Intel Xeon).", "PBEsol+U DFPT permittivity and Born charges with their ground state (26 atoms, 60 k-points, further k-points of its own for the field's response, spin-polarised): 2.5 min on 16 vCPUs (Intel Xeon).", "phonopy, phonon spectrum and thermal properties from given force constants (13 atoms): 6 s on 4 vCPUs (AMD EPYC).", "phonopy, phonon density of states from given force constants (13 atoms): 4 s on 4 vCPUs (AMD EPYC).", "phonopy, phonon dispersion from given force constants (13 atoms): 2 s on 4 vCPUs (AMD EPYC).", "Together these used 99 vCPU-hours."]}}